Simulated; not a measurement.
{"material": "Sc₅Pb₃ on O-terminated diamond(110)", "family": "contacts to diamond", "design": {"semiconductor": "diamond", "face": "(110)", "contact": "Sc5Pb3", "termination": "O"}, "name": "Sc₅Pb₃ on O-terminated diamond(110)", "semiconductor": "diamond", "semiconductor_face": "(110)", "contact": "Sc5Pb3", "contact_structure": "relaxed from COD 2310215", "contact_space_group": "P6_3/mcm", "spin": "none, so any magnetic order is left out", "terminating_element": "O", "segregated_element": null, "method": "Periodic cells of alternating semiconductor and contact, each with two interfaces and its own orientation of the contact, which takes the strain. The learned potential PET-MAD chose each cell's endings and arrangement. Our DFT code then relaxed all but the semiconductor's middle in r²SCAN (PAW, 480 eV). A barrier joins r²SCAN's Fermi level to the bulk's HSE06 band edges through the electrostatic potential in that middle, with spin–orbit coupling in the valence edge. It and the interface energy are means of the cell's two interfaces. The interface energy is against the bulk semiconductor and the strained contact, whose strain energy is the learned potential's, at the chemical potentials given, which are in the middle of any range that is left free, and against the pure element for any added atoms. That with no reservoir has each cell at the potentials that favour it least, of those that the two crystals allow. A relaxation has settled once its forces are under 0.12 eV/Å and the next step promises under 0.03 eV, or once they are under 0.35 eV/Å and two steps have gained under 0.03 eV.", "check_against_measurements": {"summary": "This method failed its comparison with measurements on such contacts. Against published hole barriers of 38 contacts on bare or terminated diamond, it was 0.62 eV off (root mean square), and 0.31 eV too high on average. The difference between two contacts or terminations was 0.66 eV off, which ties with the 0.67 eV of predicting none. Compounds and interface energies are unchecked. That comparison came before terminated faces were made to keep their order, and a rerun of most of those cases was no better. The calculated gap is 5.30 eV, against a measured 5.47 (as quoted by Baumann and Nemanich, Journal of Applied Physics 83, 2072, 1998). So these values are this method's, and aren't known to be a real contact's.", "properties": {}}, "notes": ["with one cell, the barrier is that of the arrangement found, and another search could give a different one", "the interface energy includes the added atoms' binding, against their own gas or crystal, so it can be negative", "every interface is clean and at 0 K; the search lets the outer 3 to 4 Å of each crystal mix, which for a reactive metal can take up most or all of the contact, as that may be only 11 Å thick", "the search is short and can miss the lowest arrangement, and the barriers have no image lowering or band bending", "the k-mesh is shifted to leave out the zone's centre, so states at a band's very edge aren't sampled; a negative barrier means that the Fermi level lies in the band, and its size is rough", "VASP supplied the band edges' small steps from the k-mesh to the true extrema, and the spin–orbit shift", "each face has one terminating atom for each of its outer atoms, and the search favoured arrangements that keep that layer on it under the contact"], "electron_barrier_eV": 3.96, "hole_barrier_eV": 1.34, "hse06_band_gap_eV": 5.3, "interface_energy_J_per_m2": -2.37, "interface_energy_with_no_reservoir_J_per_m2": -2.19, "values_are": "means over the cells", "cells_without_a_result": 0, "barrier_standard_error_eV": 0.52, "barrier_standard_error_is": "from the 0.52 eV by which such a contact's cells usually scatter", "chemical_potentials_against_the_elements_eV": {"C": 0.0, "Sc": -0.5, "Pb": -0.83}, "cells": [{"contact_face": "(10-10)", "contact_strains_percent": [2.5, -0.3], "area_angstrom2": 53.8, "formula": "C156O24Pb13Sc24", "electron_barrier_eV": 3.96, "hole_barrier_eV": 1.34, "interface_energy_J_per_m2": -2.37, "rough_electron_barriers_at_the_semiconductors_upper_and_lower_faces_from_the_field_in_its_middle_eV": [3.87, 4.06], "k_mesh": [4, 4, 1], "largest_force_eV_per_angstrom": 0.272, "relaxation_settled": true, "thickest_mixed_layer_angstrom": 0.0, "contact_atoms": 37, "contact_atoms_over_3.6_angstrom_from_the_semiconductors": 28, "structure_from_the_learned_potential": {"lattice_angstrom": [[5.035, 3.561, 0.0], [-5.035, 7.121, 0.0], [-0.009, 1.709, 36.111]], "species": ["Sc", "Sc", "Pb", "Pb", "Pb", "Sc", "Sc", "Sc", "Sc", "O", "O", "O", "O", "O", "O", "O", "O", "O", "O", "O", "O", "C", "C", "C", "C", "C", "C", "C", "C", "C", "C", "C", "C", "C", "C", "C", "C", "C", "C", "C", "C", "C", "C", "C", "C", "C", "C", "C", "C", "C", "C", "C", "C", "C", "C", "C", "C", "C", "C", "C", "C", "C", "C", "C", "C", "C", "C", "C", "C", "C", "C", "C", "C", "C", "C", "C", "C", "C", "C", "C", "C", "C", "C", "C", "C", "C", "C", "C", "C", "C", "C", "C", "C", "C", "C", "C", "C", "C", "C", "C", "C", "C", "C", "C", "C", "C", "C", "C", "C", "C", "C", "C", "C", "C", "C", "C", "C", "C", "C", "C", "C", "C", "C", "C", "C", "C", "C", "C", "C", "C", "C", "C", "C", "C", "C", "C", "C", "C", "C", "C", "C", "C", "C", "C", "C", "C", "C", "C", "C", "C", "C", "C", "C", "C", "C", "C", "C", "C", "C", "C", "C", "C", "C", "C", "C", "C", "C", "C", "C", "C", "C", "C", "C", "C", "C", "C", "C", "O", "O", "O", "O", "O", "O", "O", "O", "O", "O", "O", "O", "Sc", "Sc", "Sc", "Sc", "Pb", "Pb", "Pb", "Pb", "Sc", "Sc", "Sc", "Sc", "Sc", "Pb", "Pb", "Sc", "Sc", "Sc", "Sc", "Sc", "Pb", "Pb", "Pb", "Pb", "Sc", "Sc", "Sc", "Sc"], "cartesian_positions_angstrom": [[1.251, 4.319, -12.315], [-3.736, 6.392, -12.288], [-0.686, 1.751, -12.068], [-1.911, 9.055, -12.012], [0.356, 5.568, -10.033], [-2.053, 4.175, -9.511], [-0.104, 8.317, -9.479], [1.038, 1.826, -9.455], [2.875, 4.487, -9.264], [-0.204, 9.942, -8.528], [-3.462, 4.99, -8.382], [2.373, 2.832, -8.362], [-0.076, 2.861, -8.331], [2.592, 6.396, -8.286], [-2.188, 6.844, -8.143], [0.177, 6.808, -8.128], [-1.572, 8.105, -8.083], [-1.141, 4.784, -8.03], [1.237, 4.65, -8.018], [1.115, 0.905, -7.847], [3.819, 4.495, -7.733], [-0.039, 9.681, -7.121], [-3.691, 5.406, -7.063], [2.456, 2.586, -6.953], [-0.024, 2.621, -6.923], [2.538, 6.156, -6.91], [0.054, 6.243, -6.886], [-1.329, 8.852, -6.87], [1.267, 5.334, -6.866], [-2.441, 6.261, -6.861], [-1.199, 5.382, -6.852], [1.204, 1.728, -6.806], [-1.252, 1.773, -6.745], [1.291, 8.026, -5.728], [-2.502, 3.59, -5.722], [5.025, 3.535, -5.693], [0.031, 7.16, -5.685], [0.002, 3.586, -5.7], [2.504, 3.562, -5.694], [-1.24, 4.456, -5.663], [-2.507, 7.133, -5.641], [-1.255, 8.003, -5.646], [1.262, 4.446, -5.647], [-3.794, 7.98, -5.607], [3.779, 4.421, -5.589], [0.006, 9.77, -4.432], [2.524, 6.236, -4.415], [-3.764, 5.338, -4.428], [2.513, 2.656, -4.416], [-1.254, 8.897, -4.403], [0.01, 6.243, -4.41], [-2.515, 6.224, -4.401], [-0.004, 2.674, -4.413], [-1.251, 5.338, -4.405], [1.264, 5.348, -4.399], [1.244, 1.771, -4.388], [-1.254, 1.768, -4.378], [-2.518, 7.121, -3.147], [1.259, 8.011, -3.147], [2.518, 3.561, -3.147], [-3.777, 8.011, -3.147], [0.0, 3.561, -3.147], [3.777, 4.451, -3.147], [0.0, 7.121, -3.147], [-1.259, 4.451, -3.147], [0.0, 0.0, -3.147], [-1.259, 8.011, -3.147], [-2.518, 3.561, -3.147], [1.259, 4.451, -3.147], [-1.259, 8.902, -1.888], [-2.518, 6.231, -1.888], [3.777, 5.341, -1.888], [2.518, 2.67, -1.888], [1.259, 5.341, -1.888], [0.0, 2.67, -1.888], [-3.777, 5.341, -1.888], [0.0, 6.231, -1.888], [1.259, 1.78, -1.888], [0.0, 9.792, -1.888], [-1.259, 5.341, -1.888], [2.518, 6.231, -1.888], [0.0, 0.0, -0.629], [-1.259, 8.011, -0.629], [0.0, 3.561, -0.629], [3.777, 4.451, -0.629], [-2.518, 3.561, -0.629], [1.259, 4.451, -0.629], [-2.518, 7.121, -0.629], [1.259, 8.011, -0.629], [2.518, 3.561, -0.629], [1.259, 0.89, -0.629], [0.0, 7.121, -0.629], [-1.259, 4.451, -0.629], [1.259, 1.78, 0.629], [0.0, 9.792, 0.629], [1.259, 5.341, 0.629], [0.0, 2.67, 0.629], [-1.259, 5.341, 0.629], [2.518, 6.231, 0.629], [-1.259, 8.902, 0.629], [-2.518, 6.231, 0.629], [-1.259, 1.78, 0.629], [2.518, 2.67, 0.629], [-3.777, 5.341, 0.629], [0.0, 6.231, 0.629], [2.518, 3.561, 1.888], [1.259, 0.89, 1.888], [-2.518, 3.561, 1.888], [1.259, 4.451, 1.888], [0.0, 7.121, 1.888], [-1.259, 4.451, 1.888], [0.0, 0.0, 1.888], [-1.259, 8.011, 1.888], [0.0, 3.561, 1.888], [3.777, 4.451, 1.888], [-2.518, 7.121, 1.888], [1.259, 8.011, 1.888], [-1.259, 1.78, 3.147], [2.518, 2.67, 3.147], [-1.259, 5.341, 3.147], [2.518, 6.231, 3.147], [-3.777, 5.341, 3.147], [0.0, 6.231, 3.147], [1.259, 1.78, 3.147], [0.0, 9.792, 3.147], [1.259, 5.341, 3.147], [0.0, 2.67, 3.147], [-1.259, 8.902, 3.147], [-2.518, 6.231, 3.147], [-1.247, 8.012, 4.393], [1.257, 8.01, 4.392], [3.776, 4.454, 4.401], [-2.51, 7.126, 4.406], [2.516, 3.564, 4.396], [0.004, 0.008, 4.406], [1.254, 4.447, 4.402], [-1.261, 4.446, 4.402], [2.512, 7.121, 4.407], [0.003, 7.117, 4.412], [-0.0, 3.561, 4.419], [1.264, 0.894, 4.42], [-3.773, 5.338, 5.633], [-1.25, 8.905, 5.636], [-1.267, 1.789, 5.653], [2.519, 2.671, 5.638], [-2.516, 6.232, 5.66], [-1.263, 5.33, 5.649], [0.011, 9.8, 5.656], [1.239, 5.33, 5.666], [-0.006, 6.216, 5.679], [2.502, 6.222, 5.681], [1.264, 1.797, 5.695], [-0.008, 2.661, 5.693], [-1.238, 8.005, 6.869], [3.763, 4.442, 6.874], [1.254, 7.989, 6.864], [2.511, 3.586, 6.872], [-1.276, 4.434, 6.896], [-2.509, 7.154, 6.92], [0.022, 0.042, 6.924], [1.223, 4.431, 6.927], [-0.0, 7.124, 6.952], [2.493, 7.115, 6.958], [-3.752, 8.029, 6.971], [-0.038, 3.552, 6.982], [-1.212, 8.924, 8.041], [2.6, 2.692, 8.028], [-3.749, 5.334, 8.026], [-1.276, 5.337, 8.085], [3.712, 5.279, 8.096], [-2.517, 6.217, 8.111], [0.065, 9.801, 8.122], [1.202, 5.279, 8.197], [-0.028, 6.194, 8.257], [2.463, 6.139, 8.252], [1.327, 1.871, 8.294], [-0.072, 2.56, 8.307], [-1.347, 4.6, 9.178], [1.318, 8.192, 9.15], [-1.246, 8.326, 9.206], [3.628, 4.5, 9.303], [2.936, 3.285, 9.318], [1.132, 4.547, 9.335], [-2.578, 6.645, 9.393], [0.188, 10.237, 9.402], [1.561, 1.551, 9.605], [2.436, 6.438, 9.616], [-0.103, 6.517, 9.658], [-0.273, 2.803, 9.703], [0.065, 8.58, 10.507], [-1.599, 5.701, 10.677], [1.369, 3.212, 10.68], [3.407, 5.731, 10.988], [-3.726, 7.674, 12.404], [0.999, 6.407, 12.592], [3.493, 3.037, 13.538], [-0.998, 4.068, 13.592], [1.241, 8.88, 14.252], [-1.323, 7.139, 14.244], [1.99, 5.201, 15.03], [0.558, 1.882, 14.938], [-1.213, 4.36, 16.58], [0.537, 7.196, 16.673], [-3.118, 7.026, 16.669], [3.699, 2.739, 16.573], [0.543, 1.857, 18.353], [1.906, 5.252, 18.382], [1.229, 8.897, 19.069], [-1.291, 7.119, 19.066], [-1.024, 4.069, 19.512], [3.48, 3.036, 19.515], [-3.529, 7.61, 21.051], [0.927, 6.634, 21.052], [3.737, 5.336, 21.532], [1.228, 3.543, 21.58], [-0.61, 8.877, 22.264], [-1.973, 5.387, 22.224]]}, "structure_relaxed_in_r2scan": {"lattice_angstrom": [[5.035, 3.561, 0.0], [-5.035, 7.121, 0.0], [-0.077, 1.746, 36.018]], "species": ["Sc", "Sc", "Pb", "Pb", "Pb", "Sc", "Sc", "Sc", "Sc", "O", "O", "O", "O", "O", "O", "O", "O", "O", "O", "O", "O", "C", "C", "C", "C", "C", "C", "C", "C", "C", "C", "C", "C", "C", "C", "C", "C", "C", "C", "C", "C", "C", "C", "C", "C", "C", "C", "C", "C", "C", "C", "C", "C", "C", "C", "C", "C", "C", "C", "C", "C", "C", "C", "C", "C", "C", "C", "C", "C", "C", "C", "C", "C", "C", "C", "C", "C", "C", "C", "C", "C", "C", "C", "C", "C", "C", "C", "C", "C", "C", "C", "C", "C", "C", "C", "C", "C", "C", "C", "C", "C", "C", "C", "C", "C", "C", "C", "C", "C", "C", "C", "C", "C", "C", "C", "C", "C", "C", "C", "C", "C", "C", "C", "C", "C", "C", "C", "C", "C", "C", "C", "C", "C", "C", "C", "C", "C", "C", "C", "C", "C", "C", "C", "C", "C", "C", "C", "C", "C", "C", "C", "C", "C", "C", "C", "C", "C", "C", "C", "C", "C", "C", "C", "C", "C", "C", "C", "C", "C", "C", "C", "C", "C", "C", "C", "C", "C", "O", "O", "O", "O", "O", "O", "O", "O", "O", "O", "O", "O", "Sc", "Sc", "Sc", "Sc", "Pb", "Pb", "Pb", "Pb", "Sc", "Sc", "Sc", "Sc", "Sc", "Pb", "Pb", "Sc", "Sc", "Sc", "Sc", "Sc", "Pb", "Pb", "Pb", "Pb", "Sc", "Sc", "Sc", "Sc"], "cartesian_positions_angstrom": [[1.396, 4.233, -12.325], [-3.837, 6.497, -12.211], [-0.66, 1.768, -12.04], [-1.856, 8.977, -12.005], [0.346, 5.579, -10.153], [-2.022, 4.123, -9.475], [-0.125, 8.286, -9.436], [1.016, 1.756, -9.434], [2.838, 4.451, -9.25], [-0.199, 9.949, -8.564], [-3.463, 4.996, -8.4], [2.362, 2.804, -8.367], [-0.068, 2.844, -8.338], [2.576, 6.379, -8.272], [-2.173, 6.828, -8.163], [0.191, 6.782, -8.155], [-1.571, 8.1, -8.072], [-1.143, 4.778, -8.023], [1.23, 4.637, -8.005], [1.118, 0.887, -7.802], [3.801, 4.469, -7.729], [-0.05, 9.701, -7.124], [-3.707, 5.425, -7.07], [2.444, 2.592, -6.942], [-0.026, 2.62, -6.922], [2.538, 6.148, -6.893], [0.059, 6.234, -6.898], [-1.338, 8.865, -6.871], [1.27, 5.319, -6.855], [-2.449, 6.26, -6.875], [-1.208, 5.379, -6.844], [1.2, 1.731, -6.785], [-1.256, 1.755, -6.741], [1.284, 8.031, -5.743], [-2.508, 3.589, -5.722], [5.017, 3.537, -5.684], [0.026, 7.16, -5.696], [-0.005, 3.576, -5.69], [2.495, 3.562, -5.687], [-1.242, 4.452, -5.656], [-2.516, 7.133, -5.644], [-1.259, 8.005, -5.647], [1.25, 4.437, -5.641], [-3.8, 7.982, -5.592], [3.771, 4.42, -5.576], [-0.001, 9.766, -4.424], [2.516, 6.236, -4.418], [-3.766, 5.342, -4.438], [2.507, 2.658, -4.416], [-1.264, 8.896, -4.404], [0.012, 6.243, -4.416], [-2.51, 6.226, -4.404], [-0.005, 2.661, -4.407], [-1.249, 5.342, -4.404], [1.26, 5.344, -4.401], [1.248, 1.767, -4.38], [-1.264, 1.773, -4.373], [-2.518, 7.121, -3.147], [1.259, 8.011, -3.147], [2.518, 3.561, -3.147], [-3.777, 8.011, -3.147], [0.0, 3.561, -3.147], [3.777, 4.451, -3.147], [0.0, 7.121, -3.147], [-1.259, 4.451, -3.147], [0.0, 0.0, -3.147], [-1.259, 8.011, -3.147], [-2.518, 3.561, -3.147], [1.259, 4.451, -3.147], [-1.259, 8.902, -1.888], [-2.518, 6.231, -1.888], [3.777, 5.341, -1.888], [2.518, 2.67, -1.888], [1.259, 5.341, -1.888], [0.0, 2.67, -1.888], [-3.777, 5.341, -1.888], [0.0, 6.231, -1.888], [1.259, 1.78, -1.888], [0.0, 9.792, -1.888], [-1.259, 5.341, -1.888], [2.518, 6.231, -1.888], [0.0, 0.0, -0.629], [-1.259, 8.011, -0.629], [0.0, 3.561, -0.629], [3.777, 4.451, -0.629], [-2.518, 3.561, -0.629], [1.259, 4.451, -0.629], [-2.518, 7.121, -0.629], [1.259, 8.011, -0.629], [2.518, 3.561, -0.629], [1.259, 0.89, -0.629], [0.0, 7.121, -0.629], [-1.259, 4.451, -0.629], [1.259, 1.78, 0.629], [0.0, 9.792, 0.629], [1.259, 5.341, 0.629], [0.0, 2.67, 0.629], [-1.259, 5.341, 0.629], [2.518, 6.231, 0.629], [-1.259, 8.902, 0.629], [-2.518, 6.231, 0.629], [-1.259, 1.78, 0.629], [2.518, 2.67, 0.629], [-3.777, 5.341, 0.629], [0.0, 6.231, 0.629], [2.518, 3.561, 1.888], [1.259, 0.89, 1.888], [-2.518, 3.561, 1.888], [1.259, 4.451, 1.888], [0.0, 7.121, 1.888], [-1.259, 4.451, 1.888], [0.0, 0.0, 1.888], [-1.259, 8.011, 1.888], [0.0, 3.561, 1.888], [3.777, 4.451, 1.888], [-2.518, 7.121, 1.888], [1.259, 8.011, 1.888], [-1.259, 1.78, 3.147], [2.518, 2.67, 3.147], [-1.259, 5.341, 3.147], [2.518, 6.231, 3.147], [-3.777, 5.341, 3.147], [0.0, 6.231, 3.147], [1.259, 1.78, 3.147], [0.0, 9.792, 3.147], [1.259, 5.341, 3.147], [0.0, 2.67, 3.147], [-1.259, 8.902, 3.147], [-2.518, 6.231, 3.147], [-1.26, 8.016, 4.401], [1.252, 8.011, 4.396], [3.778, 4.45, 4.397], [-2.517, 7.119, 4.41], [2.515, 3.562, 4.399], [0.007, 0.004, 4.406], [1.256, 4.452, 4.408], [-1.268, 4.449, 4.402], [2.507, 7.118, 4.412], [-0.008, 7.12, 4.413], [-0.003, 3.568, 4.411], [1.264, 0.894, 4.414], [-3.772, 5.336, 5.639], [-1.249, 8.91, 5.649], [-1.257, 1.784, 5.648], [2.521, 2.68, 5.65], [-2.514, 6.228, 5.663], [-1.259, 5.328, 5.653], [0.014, 9.802, 5.661], [1.243, 5.33, 5.675], [-0.004, 6.22, 5.686], [2.51, 6.213, 5.685], [1.265, 1.799, 5.687], [-0.004, 2.667, 5.684], [-1.246, 8.007, 6.886], [3.775, 4.454, 6.874], [1.264, 7.982, 6.867], [2.521, 3.593, 6.883], [-1.272, 4.422, 6.894], [-2.519, 7.157, 6.921], [0.03, 0.049, 6.925], [1.225, 4.43, 6.93], [-0.004, 7.128, 6.957], [2.5, 7.104, 6.958], [-3.756, 8.046, 6.968], [-0.028, 3.544, 6.977], [-1.213, 8.921, 8.065], [2.611, 2.71, 8.055], [-3.75, 5.294, 8.041], [-1.28, 5.309, 8.082], [3.709, 5.294, 8.1], [-2.522, 6.248, 8.12], [0.08, 9.817, 8.124], [1.193, 5.271, 8.202], [-0.042, 6.202, 8.247], [2.455, 6.147, 8.27], [1.332, 1.878, 8.3], [-0.077, 2.576, 8.307], [-1.386, 4.602, 9.165], [1.303, 8.171, 9.143], [-1.216, 8.363, 9.249], [3.683, 4.514, 9.294], [2.935, 3.314, 9.332], [1.095, 4.537, 9.316], [-2.569, 6.669, 9.359], [0.242, 10.237, 9.378], [1.549, 1.558, 9.602], [2.415, 6.423, 9.637], [-0.127, 6.507, 9.622], [-0.276, 2.82, 9.715], [0.082, 8.586, 10.575], [-1.541, 5.694, 10.72], [1.367, 3.194, 10.693], [3.422, 5.71, 11.003], [-3.775, 7.6, 12.339], [0.94, 6.301, 12.557], [3.488, 2.95, 13.34], [-1.048, 4.045, 13.464], [1.245, 8.818, 14.177], [-1.35, 7.137, 14.199], [2.028, 5.145, 14.931], [0.578, 1.846, 14.833], [-1.23, 4.34, 16.485], [0.525, 7.166, 16.601], [-3.114, 6.953, 16.605], [3.728, 2.671, 16.459], [0.556, 1.791, 18.294], [1.903, 5.234, 18.304], [1.222, 8.863, 19.015], [-1.297, 7.084, 19.01], [-1.004, 4.009, 19.385], [3.467, 3.006, 19.392], [-3.518, 7.552, 21.054], [0.93, 6.601, 20.977], [3.753, 5.278, 21.436], [1.231, 3.498, 21.473], [-0.665, 8.881, 22.117], [-1.907, 5.274, 22.023]]}}], "notes_on_the_results": {"notes": ["the search could add or remove atoms at the chemical potentials given, as if from a reservoir, and the interface energy includes what that gained; had the two crystals been their only source, with pure elements left over, the same cells would give −2.19 J/m², or less if those elements reacted in turn"]}, "run_times": ["structure search with the learned potential PET-MAD (217 atoms): 1,218 s on 16 vCPUs (Intel Xeon).", "r²SCAN relaxation in our DFT code (217 atoms): 648 s on 16 vCPUs (Intel Xeon).", "r²SCAN single point in our DFT code (217 atoms): 1,038 s on 16 vCPUs (Intel Xeon)."]}